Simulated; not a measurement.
{"formula": "SrSe3", "space_group": "P-42_1m", "property": "vacancy", "of": {"defect": "Se vacancy", "site": ["Se", "4e", 0.1972, 0.6972, 0.4877], "charge": 0}, "method": {"name": "r²SCAN+rVV10 supercell, relaxed in a fixed cell", "program": "dft", "known_error": "In 25 pure metals the vacancy's energy was 0.3 eV from the measured one on average and up to 1.1 eV off, and five vacancies other than O's in compounds with a gap were 0.2 to 1.1 eV too low; no alloy or metallic compound was checked, and of magnetic compounds only two oxides, whose O vacancies were 0.3 and 0.9 eV too high."}, "notes": ["It is in a supercell of 64 atoms that repeats every 12.9 Å.", "Only the neutral defect was calculated, though in a crystal with a gap a charged one may cost less.", "An element's sites are numbered in the order in which the structure lists them.", "The remaining notes are on the crystal's structure and ground state.", "The gap in r²SCAN+rVV10 is typically 20 to 30% too narrow, by our tests."], "caution": "Some of these results are doubtful; see the notes after them.", "values": {"formation_energy_with_its_atom_put_in_its_element_eV": 0.91, "the_same_with_no_atom_moved_eV": 1.32, "element_as": "trigonal Se (space group P3_121)", "change_of_net_moment_muB": 0.0}, "structure": {"cell": {"a": 7.146, "c": 4.016}, "sites": [["Sr", "2a", 0, 0, 0], ["Se", "2c", 0, 0.5, 0.1587], ["Se", "4e", 0.1972, 0.6972, 0.4877]], "relaxed_in": "r²SCAN+rVV10", "starting_structure": "a calculated one from the Alexandria database"}, "ground_state": {"method": "r²SCAN+rVV10", "program": "dft", "energy_above_hull_meV_per_atom": 32, "magnetic_order": "none"}, "notes_on_the_results": {"notes": ["Of the sites that DFT relaxed, the cheapest is Se2.", "Relaxing moves the nearest atom, Se, by 0.28 Å inwards.", "The crystal's gap in r²SCAN+rVV10 is 1.38 eV, and the vacancy leaves no level deep in it, and no free electrons or holes. Its filled levels lie up to about 0.1 eV above the valence band.", "A learned potential (PET-OMat) gave DFT its first guesses. It also pushed the atoms around this vacancy to look for other minima, and the lowest that it reached in that way led DFT to the same energy as another starting structure. Also relaxed: Se1, 0.05 eV higher (its largest move is Se's 0.81 Å and its shortest new contact is Se–Se at 2.44 Å).", "The crystal lies above a mixture that has elemental Se, so Se's chemical potential in it may be above the element's, which would raise the energy by as much.", "The remaining notes are on the crystal's structure and ground state.", "Learned potentials relaxed some other structures of this formula and put them higher, and DFT didn't calculate them, so one may still be lower."]}, "run_times": {"this_property": ["The learned potential PET-OMat, relaxations of a supercell with a vacancy (63 atoms, 2 defect positions): 26 s on 16 vCPUs (AMD EPYC).", "r²SCAN+rVV10 relaxation in a fixed cell, 5 runs (4 k-points): from 33 s (63 atoms, 4 steps) to 71 s (63 atoms, 9 steps) on 16 vCPUs (AMD EPYC), summing to 3.6 min.", "r²SCAN+rVV10 single point, 12 runs (63 atoms): from 26 s (4 k-points) to 48 s (16 k-points) on 16 vCPUs, summing to 6.4 min.", "r²SCAN+rVV10 single point, 2 runs (8 atoms): 7 s (128 k-points) and 8 s (32 k-points) on 4 vCPUs (AMD EPYC).", "Together these used 2.8 vCPU-hours.", "Its runs, timed or not, include those on the perfect crystal, but not any shared ones behind its element's energy."]}}